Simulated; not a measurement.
{"formula": "La4GePSe2", "space_group": "P2/m", "property": "relaxed structure and formation energy", "method": {"name": "r²SCAN+rVV10", "program": "dft"}, "notes": ["A learned potential took the relaxation's first steps, and DFT finished it. No distortion of lower symmetry was looked for, except any that an order of spins or orbitals brings, so the crystal may be unstable against one.", "The hull is built from a list of measured and predicted phases of these elements, in the same method. Most of those were relaxed by a learned potential and then loosely by DFT, which in a few left the potential's cell as it was.", "The states at the Fermi level are averaged over about 0.1 eV.", "A label such as La1 counts that element's sites, in the structure's order.", "Our list of phases has no other structure of this formula, so none was compared."], "structure": {"cell": {"a": 7.492, "b": 4.331, "c": 7.529, "beta": 109.44}, "sites": [["La", "2m", 0.2558, 0, 0.7641], ["La", "2n", 0.2478, 0.5, 0.239], ["Ge", "1a", 0, 0, 0], ["P", "1e", 0.5, 0.5, 0], ["Se", "1f", 0, 0.5, 0.5], ["Se", "1g", 0.5, 0, 0.5]], "relaxed_in": "r²SCAN+rVV10", "before_relaxation": {"source": "a calculated one from the Alexandria database", "space_group": "P2/m", "cell": {"a": 7.509, "b": 4.342, "c": 7.545, "beta": 109.41}, "sites": [["La", "2m", 0.2567, 0, 0.7641], ["La", "2n", 0.2486, 0.5, 0.2393], ["Ge", "1a", 0, 0, 0], ["P", "1e", 0.5, 0.5, 0], ["Se", "1f", 0, 0.5, 0.5], ["Se", "1g", 0.5, 0, 0.5]]}}, "values": {"formation_energy_eV_per_atom": -1.91, "energy_above_hull_meV_per_atom": 0, "cohesive_energy_eV_per_atom": 5.65, "band_gap_eV": 0.0, "states_at_fermi_level_per_eV_per_atom": 0.27, "unenhanced_sommerfeld_coefficient_mJ_per_K2_per_mol_of_atoms": 0.65, "density_g_per_cm3": 5.89, "volume_Å3_per_atom": 28.8, "magnetic_order": "none", "dimensions_of_bonding": 3, "is_polar": false, "nearest_neighbours_Å": {"La–P": 3.0, "La–Ge": 3.02, "La–Se": 3.11}, "neighbours": {"La1": "2 P at 3.00 Å, 1 Ge at 3.02 Å and 3 Se (1 at 3.12 and 2 at 3.13 Å)", "La2": "1 P at 3.01 Å, 2 Ge at 3.03 Å and 3 Se (2 at 3.11 and 1 at 3.12 Å) [LaPSe₃, with angles of 88, 90 and 178°]", "Ge": "6 La (2 at 3.02 and 4 at 3.03 Å) [octahedron]", "P": "6 La (4 at 3.00 and 2 at 3.01 Å)", "Se1": "6 La (2 at 3.12 and 4 at 3.13 Å)", "Se2": "6 La (4 at 3.11 and 2 at 3.12 Å)"}, "lowest_mixture_of_other_formulas": [{"formula": "La3GeSe2", "space_group": "Immm", "share_of_atoms": 0.5, "formation_energy_eV_per_atom": -1.928, "structure_is_from": "OQMD"}, {"formula": "La6P5Se", "space_group": "C2/m", "share_of_atoms": 0.25, "formation_energy_eV_per_atom": -1.948, "structure_is_from": "Alexandria"}, {"formula": "La6Ge2PSe3", "space_group": "C2/m", "share_of_atoms": 0.25, "formation_energy_eV_per_atom": -1.835, "structure_is_from": "Alexandria"}], "energy_above_that_mixture_meV_per_atom": -1}, "notes_on_the_results": {"notes": ["Through its 2 P and 3 Se, La1 shares edges with 8 La, and corners with 9 La (La–P/Se–La 88 to 180°). Through its 1 P and 3 Se, La2 shares edges with 5 La, and corners with 10 La (La–P/Se–La 88 to 180°). That count leaves out Ge.", "The formation energy is relative to double hcp La, diamond Ge, black P (measured enthalpies usually start from red P or else from white P, which lies higher) and trigonal Se.", "The relaxed crystal is itself among the listed phases, one from Alexandria.", "No lower state came from starting with parallel spins."], "on_the_method": {"known_error": "On compounds with a large volume per atom in our tests, it missed measured formation enthalpies by 0.06 eV per atom and volumes by 1.7% on average. Its competing phases and elements may have used any of our builds. Put on one zero, their energies agreed within 0.13 meV per atom in nine of ten, but about one magnetic run in fifty ended in another state."}}, "run_times": {"relaxation_and_ground_state": ["The learned potential PET-MAD, first guess at the structure, which DFT may not use (8 atoms): 13 s on 4 vCPUs (AMD EPYC).", "r²SCAN+rVV10 single point, 2 runs (8 atoms): 12 s (128 k-points, light settings) and 16 s (48 k-points, spin-polarised) on 4 vCPUs (AMD EPYC).", "r²SCAN+rVV10 single point, 3 runs (8 atoms): from 8 s (128 k-points, spin-polarised, light settings) to 11 s (384 k-points) on 16 vCPUs (AMD EPYC), summing to 27 s.", "r²SCAN+rVV10 relaxation (8 atoms, 168 k-points, 5 steps): 13 s on 16 vCPUs (AMD EPYC).", "r²SCAN+rVV10 single point with band energies (8 atoms, 224 k-points, bands at 297 k-points): 15 s on 16 vCPUs (AMD EPYC).", "Together these used 17 vCPU-minutes."]}}